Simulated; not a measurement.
{"formula": "CaLaRh4In2", "space_group": "P-6m2", "property": "plasma frequency and Fermi velocity", "method": {"name": "r²SCAN", "program": "The DFT code and BoltzTraP2 26.3.1", "known_error": "In our tests on 28 metals, its plasma frequencies missed the measured ones by 13% in the median and were mostly too high, most of all in the magnets Fe and FeSn, at 1.7 and 2.6 times the measured."}, "notes": ["BoltzTraP2 interpolated the bands from 264 irreducible k-points. The sums over the Fermi surface are at 300 K, without spin–orbit coupling. The plasma frequency is Drude's, unscreened. All electrons are taken to have one mean free path λ, which isn't calculated. Correlations that make electrons heavier are left out."], "values": {"plasma_frequency_eV": 3.27, "rms_fermi_velocity_1e5_m_per_s": 3.97, "resistivity_times_mean_free_path_1e-16_ohm_m2": 19.7, "lowest_plasma_frequency_eV": 2.7, "highest_plasma_frequency_eV": 3.52, "resistivity_times_mean_free_path_along_best_axis_1e-16_ohm_m2": 17.8, "resistivity_times_mean_free_path_along_worst_axis_1e-16_ohm_m2": 25.0}, "structure": {"cell": {"a": 4.548, "c": 9.142}, "sites": [["Ca", "1a", 0, 0, 0], ["La", "1d", "1/3", "2/3", 0.5], ["Rh", "2g", 0, 0, 0.3309], ["Rh", "2h", "1/3", "2/3", 0.1887], ["In", "2i", "2/3", "1/3", 0.2399]], "relaxed_in": "r²SCAN", "starting_structure": "a calculated one from the Open Quantum Materials Database"}, "ground_state": {"method": "r²SCAN", "program": "dft", "energy_above_hull_meV_per_atom": 108, "magnetic_order": "none"}, "notes_on_the_results": {"notes": ["The plasma frequency is 3.52 eV in the ab plane and 2.70 along c, with a root mean square of 3.27. On their own k-mesh, these sums have 0.53 states per eV and atom at the Fermi level.", "The resistivity times λ is 17.8 × 10⁻¹⁶ Ω m² in the ab plane and 25.0 along c, with a harmonic mean of 19.7."]}, "run_times": {"this_property": ["r²SCAN single point with band energies, 2 runs (8 atoms, 405 k-points): 25 s (bands at 42 k-points) and 56 s (bands at 135 k-points) on 4 vCPUs (Intel Xeon).", "r²SCAN single point with band energies, 3 runs (8 atoms, 405 k-points): from 15 s (bands at 320 k-points) to 44 s (bands at 264 k-points) on 16 vCPUs, summing to 80 s.", "BoltzTraP2, band interpolation and Boltzmann transport, 3 runs (8 atoms, 5 bands): from 3 s (42 irreducible k-points) to 4 s (264 irreducible k-points) on 4 vCPUs (AMD EPYC), summing to 11 s.", "Together these used 27 vCPU-minutes."]}}